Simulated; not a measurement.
{"formula": "Cs2KBi2Cl9", "space_group": "P321", "property": "refractive index and optical absorption", "method": {"name": "r²SCAN+rVV10 by independent particles, moved to HSE06's gap, without excitons, local fields, phonons or spin–orbit coupling", "program": "dft", "known_error": "In our tests on 54 crystals with direct gaps over 1.2 eV, it missed the refractive index measured below the gap by 3% on average, while Abbe numbers were about a quarter too high, and absorption near the edge was often only half the measured."}, "notes": ["If p, d or f levels of Bi form a band edge, spin–orbit coupling mixes them, which can shrink the spread between polarisations.", "The onsets share the error of HSE06's gap. In our tests on 56 compounds of Tl, Pb or Bi, HSE06 without spin–orbit coupling missed the measured gap by 0.5 eV on average, and was usually too wide.", "The remaining notes are on the crystal's structure and ground state.", "Without spin–orbit coupling, the gap in r²SCAN+rVV10 of a compound of Pb, Bi or Po can be far wider than the real one, as it is in PbTe and Bi₂Te₃.", "With spin–orbit coupling a gap in r²SCAN+rVV10 is usually too narrow, so it needn't be nearer the real one than the gap without."], "caution": "Some of these results are doubtful; see the notes after them.", "structure": {"cell": {"a": 7.504, "c": 9.363}, "sites": [["Cs", "2d", "1/3", "2/3", 0.3421], ["K", "1a", 0, 0, 0], ["Bi", "2d", "1/3", "2/3", 0.8132], ["Cl", "3e", 0.423, 0, 0], ["Cl", "6g", 0.1456, 0.8123, 0.6642]], "relaxed_in": "r²SCAN+rVV10", "starting_structure": "a calculated one, made by putting other elements into a structure from the Materials Project or the Crystallography Open Database and relaxing it with the learned potential PET-OMat"}, "values": {"refractive_index_at_long_wavelengths": 1.88, "electronic_permittivity": 3.54, "refractive_index_at_589_nm": 1.95, "birefringence_at_long_wavelengths": 0.001, "birefringence_at_589_nm": 0.0, "abbe_number": 19, "onset_of_direct_absorption_at_1_per_μm_eV": 4.12, "onset_above_band_gap_eV": 0.02, "onset_of_direct_absorption_at_10_per_μm_eV": 4.35, "direct_absorption_at_589_nm_per_μm": 0, "efficiency_of_an_ideal_solar_cell_0.5_μm_thick_by_direct_absorption_percent": 0.0}, "ground_state": {"method": "r²SCAN+rVV10", "program": "dft", "energy_above_hull_meV_per_atom": 28, "magnetic_order": "none"}, "notes_on_the_results": {"notes": ["Every transition is moved up by 0.48 eV, which makes the least direct gap 4.10 eV, as in HSE06. That is also its band gap.", "The transition across r²SCAN+rVV10's least direct gap, at Γ, is allowed: its Kane energy 2|p|²/m is 2.10 eV, as a mean over polarisations (0.00 across c and 6.3 along c).", "Some polarisation reaches 1 per μm at 4.10 eV, and at 4.28 eV all of them do, a spread of 0.18 eV. By axis, it is first reached at 4.28 eV across c and 4.10 eV along c.", "Up to 11 eV, the mean ε₂, smoothed by 0.1 eV, has peaks of 4.2 at 4.7 eV, 3.0 at 5.4 eV, 5.2 at 6.3 eV and 3.2 at 9.5 eV.", "Spin–orbit coupling, which is left out, narrows the least direct gap by 1.00 eV, and may move the onsets by as much. A solar cell's efficiency could be far from this one."]}, "run_times": {"this_property": ["HSE06 single point with band energies (14 atoms, 18 k-points, bands at 3 k-points): 37 s on 16 vCPUs (AMD EPYC).", "r²SCAN+rVV10 single point with independent-particle optics (14 atoms, 36 k-points, 139 bands, k·p interpolation between the k-points): 62 s on 4 vCPUs (Intel Xeon).", "r²SCAN+rVV10 single point with independent-particle optics (14 atoms, 36 k-points, 1 k-point for the optics, 38 empty bands): 64 s on 4 vCPUs (Intel Xeon).", "Together these used 18 vCPU-minutes."]}}